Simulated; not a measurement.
{"formula": "MoCr2Ga", "space_group": "Ama2", "property": "relaxed structure and formation energy", "method": {"name": "r²SCAN", "program": "dft", "known_error": "On magnetic metals in our tests, it missed measured formation enthalpies by 0.08 eV per atom and volumes by 2% on average. Its competing phases and elements may have used any of our builds. Put on one zero, their energies agreed within 0.13 meV per atom in nine of ten, but about one magnetic run in fifty ended in another state."}, "notes": ["A learned potential took the relaxation's first steps, and DFT finished it. No distortion of lower symmetry was looked for, except any that an order of spins or orbitals brings, so the crystal may be unstable against one.", "The hull is built from a list of measured and predicted phases of these elements, in the same method. Most of those were relaxed by a learned potential and then loosely by DFT, which in a few left the potential's cell as it was.", "In our tests the cohesive energies of 22 transition metals missed by 0.4 eV per atom on average, and a compound carries its elements' errors in proportion.", "The states at the Fermi level are averaged over about 0.1 eV.", "A label such as Cr1 counts that element's sites, in the structure's order.", "The formation energy is relative to bcc Mo, antiferromagnetic bcc Cr and α-Ga.", "Our list of phases has no other structure of this formula, so none was compared.", "r²SCAN puts the magnetic metals Cr, Fe and Co too low in energy beside many of their compounds, so one that has been made can seem unstable, most of all where that element is among its competing phases. In our tests, the formation energies of CoSb, Co₂P, Zr₂Co, HfCo₂, FeGe, FeSi and Cr₃Si lay about 0.1 to 0.2 eV per atom above measured ones, but those of Pt's alloys with Cr or Fe (CrPt₃, FePt, FePt₃ and Fe₃Pt) lay about as far below.", "r²SCAN can give a metal moments that are too large, or that the real one lacks, and can choose the wrong order."], "caution": "Some of these results are doubtful; see the notes after them.", "structure": {"cell": {"a": 4.779, "b": 6.745, "c": 6.819}, "sites": [["Mo", "4b", 0.25, 0.1235, 0], ["Cr", "4a", 0, 0, 0.3713], ["Cr", "4b", 0.25, 0.3717, 0.2517], ["Ga", "4b", 0.25, 0.243, 0.6249]], "relaxed_in": "r²SCAN", "before_relaxation": {"source": "a calculated one from the Open Quantum Materials Database", "space_group": "Ama2", "cell": {"a": 4.704, "b": 6.698, "c": 6.714}, "sites": [["Mo", "4b", 0.25, 0.1253, 0], ["Cr", "4a", 0, 0, 0.3681], ["Cr", "4b", 0.25, 0.3728, 0.2497], ["Ga", "4b", 0.25, 0.2384, 0.6215]]}}, "values": {"formation_energy_eV_per_atom": 0.022, "energy_above_hull_meV_per_atom": 133, "cohesive_energy_eV_per_atom": 3.84, "band_gap_eV": 0.0, "states_at_fermi_level_per_eV_per_atom": 0.47, "unenhanced_sommerfeld_coefficient_mJ_per_K2_per_mol_of_atoms": 1.1, "density_g_per_cm3": 8.15, "volume_Å3_per_atom": 13.74, "magnetic_order": "antiferromagnetic", "kind_of_order_is_decided_in_this_method": true, "net_moment_μB_per_formula_unit": 0.0, "dimensions_of_bonding": 3, "is_polar": true, "nearest_neighbours_Å": {"Cr–Cr": 2.39, "Mo–Cr": 2.4, "Cr–Ga": 2.65}, "neighbours": {"Mo": "8 Cr (2 at 2.40 and 6 at 2.92 to 2.94 Å), 4 Ga (1 at 2.68, 2 at 2.69 and 1 at 2.70 Å) and 2 Mo at 2.91 Å", "Cr1": "6 Cr (2 at 2.39, 2 at 2.89 and 2 at 2.98 Å), 4 Ga (2 at 2.67 and 2 at 2.69 Å) and 4 Mo (2 at 2.92 and 2 at 2.94 Å)", "Cr2": "4 Mo (2 at 2.40 and 2 at 2.93 Å), 4 Ga (1 at 2.65, 2 at 2.66 and 1 at 2.69 Å) and 6 Cr (2 at 2.89, 2 at 2.95 and 2 at 2.98 Å)", "Ga": "8 Cr at 2.65 to 2.69 Å and 4 Mo (1 at 2.68, 2 at 2.69 and 1 at 2.70 Å) [icosahedron]"}, "lowest_mixture_of_other_formulas": [{"formula": "Cr4Ga", "space_group": "I4/m", "share_of_atoms": 0.556, "formation_energy_eV_per_atom": -0.062, "structure_is_from": "Alexandria"}, {"formula": "Mo3Ga", "space_group": "Pm-3n", "share_of_atoms": 0.333, "formation_energy_eV_per_atom": -0.187, "structure_is_from": "the Materials Project"}, {"formula": "CrGa", "space_group": "P4/mmm", "share_of_atoms": 0.111, "formation_energy_eV_per_atom": -0.126, "structure_is_by_analogy": true}], "energy_above_that_mixture_meV_per_atom": 133}, "notes_on_the_results": {"notes": ["In its magnetic order, a distortion strains the crystal by up to 0.5% and shifts atoms by up to 0.02 Å, which is averaged out in the structure that is given."]}, "run_times": {"relaxation_and_ground_state": ["The learned potential PET-OMat, first guess at the structure, which DFT may not use (8 atoms): 11 s on 4 vCPUs (AMD EPYC).", "r²SCAN single point, 3 runs (8 atoms, spin-polarised): from 58 s (96 k-points) to 2.2 min (360 k-points, light settings) on 4 vCPUs (AMD EPYC), summing to 5.3 min.", "r²SCAN single point, 5 runs (16 atoms, spin-polarised, light settings): from 73 s (192 k-points) to 5.5 min (6×6×6 k-mesh) on 16 vCPUs (AMD EPYC), summing to 17 min.", "r²SCAN relaxation, 4 runs (8 atoms, spin-polarised): from 23 s to 41 s (both of those: 360 k-points, 6 steps) on 16 vCPUs (AMD EPYC), summing to 2.0 min.", "r²SCAN single point, 6 runs (8 atoms, light settings): from 10 s (420 k-points) to 33 s (432 k-points, spin-polarised) on 4 vCPUs (AMD EPYC), summing to 2.6 min.", "r²SCAN single point, 14 runs (spin-polarised): from 12 s (8 atoms, 420 k-points, light settings) to 50 s (8 atoms, 864 k-points) on 16 vCPUs, summing to 6.3 min.", "r²SCAN single point with band energies, 2 runs (8 atoms, 864 k-points, bands at 467 k-points, spin-polarised): 64 to 74 s each on 16 vCPUs (AMD EPYC).", "Together these used 7.9 vCPU-hours."]}}